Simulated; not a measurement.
{"formula": "CsCe2CuTe4", "space_group": "Cmcm", "property": "electric field gradients and quadrupole couplings", "method": {"name": "r²SCAN+rVV10", "program": "dft", "known_error": "In our tests on 74 crystals, none a known magnet or with a U, 83 quadrupole couplings lay typically 10% from the measured ones, but small ones can be far off, and in four salts with nearly degenerate d orbitals Fe's Mössbauer splittings were mostly 1.6 to 3 times too large."}, "notes": ["The gradients are for atoms at rest. Vzz is the tensor's principal value of largest size. A coupling is the size of eQVzz/h, for the isotope's tabulated quadrupole moment Q (Stone, IAEA, INDC(NDS)-0833, 2021). A site's number counts its element's sites in the structure's order.", "Spin–orbit coupling is left out, which can move the gradients at and beside Ce and Te. In our tests it moved some heavy elements' by next to nothing, and Bi's in Bi₂Se₃ by over half.", "The gradients are those of the magnetic state, whose order, uneven filling of the orbitals or slight distortion can give a site a gradient or an asymmetry that the structure's symmetry forbids. Where it makes a site's atoms differ, the largest is given. An NQR line leaves out the hyperfine field of that order, which would split it.", "The remaining notes are on the crystal's structure and ground state.", "r²SCAN leaves the 4f electron of trivalent Ce at the Fermi level, which can make an insulator a metal. A partly filled 4f shell has several states in r²SCAN, and a calculation can end in one that is up to 0.1 eV per atom above the lowest.", "Beside the open 4f shell of trivalent Ce, Eu or Yb, the gap in r²SCAN+rVV10 usually opens at the 4f levels, and was 4 to 8 times too narrow in our tests on five oxides.", "r²SCAN+rVV10 can choose the wrong magnetic order, or give one to a crystal that really has none."], "caution": "The crystal's structure or ground state is in some doubt; see the notes after the results.", "values": {"sites": {"Cs": {"Vzz_1e21_V_per_m2": -2.58, "asymmetry": 0.14, "isotope": "133Cs", "quadrupole_coupling_size_MHz": 0.214, "highest_NQR_line_MHz": 0.046}, "Ce": {"Vzz_1e21_V_per_m2": null}, "Cu": {"Vzz_1e21_V_per_m2": -1.99, "asymmetry": 0.74, "Vzz_axis": "along a", "isotope": "63Cu", "quadrupole_coupling_size_MHz": 10.6, "highest_NQR_line_MHz": 5.74}, "Te1": {"Vzz_1e21_V_per_m2": -3.63, "asymmetry": 0.53}, "Te2": {"Vzz_1e21_V_per_m2": 16.7, "asymmetry": 0.34}, "Te3": {"Vzz_1e21_V_per_m2": 10.7, "asymmetry": 0.29}}}, "structure": {"cell": {"a": 4.531, "b": 15.911, "c": 15.671}, "sites": [["Cs", "4c", 0, 0.1045, 0.25], ["Ce", "8f", 0, 0.3648, 0.0603], ["Cu", "4c", 0, 0.8358, 0.25], ["Te", "4a", 0, 0, 0], ["Te", "4c", 0, 0.4226, 0.25], ["Te", "8f", 0, 0.2624, 0.6146]], "relaxed_in": "r²SCAN+rVV10", "starting_structure": "a calculated one, made by putting other elements into a structure from the Materials Project or the Crystallography Open Database and relaxing it with the learned potential PET-OMat"}, "ground_state": {"method": "r²SCAN+rVV10", "program": "dft", "energy_above_hull_meV_per_atom": 7, "magnetic_order": "antiferromagnetic", "kind_of_order_is_decided_in_this_method": false}, "notes_on_the_results": {"notes": ["In 10²¹ V/m², Vzz comes out as −0.82 (asymmetry 0.61) at Ce. That isn't given as a value, since the f shell may be partly filled, and this calculation can't be relied on for which of its orbitals are filled.", "By Löwdin's projections, Cu's d orbitals hold 9.82 electrons, and dxy + dx²−y² − (dxz + dyz)/2 − dz² is −0.01, with z along the axis of Vzz. These counts move charge from anions to cations, so they compare only between sites with like neighbours, and to about 0.03 electron. A positive imbalance makes Vzz more positive, but uneven p orbitals, which aren't counted, often outweigh it.", "The remaining notes are on the crystal's structure and ground state.", "The magnetic order is undecided, since the states that were compared may fill their orbitals differently."]}, "run_times": {"this_property": ["r²SCAN+rVV10 single point with electric field gradients (16 atoms, 80 k-points, spin-polarised): 6.1 min on 16 vCPUs (AMD EPYC).", "r²SCAN+rVV10 single point (16 atoms, 80 k-points, spin-polarised): 19 min on 16 vCPUs (Intel Xeon).", "Together these used 6.8 vCPU-hours."]}}